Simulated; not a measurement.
{"formula": "InSbSe", "space_group": "Cm", "property": "Seebeck coefficient against doping and temperature", "of": {"carriers": "holes"}, "method": {"name": "Boltzmann equation at a constant relaxation time, on r²SCAN's bands with spin–orbit coupling and without rVV10", "program": "The DFT code and BoltzTraP2 26.3.1", "known_error": "In our only tests with gaps over 1 eV in r²SCAN, on three oxides and TiCoSb, whose gaps reach 2.2 eV, it fell short of all 14 measured coefficients, typically by a third."}, "notes": ["BoltzTraP2 interpolated the bands from 443 k-points that symmetry leaves distinct, and misses further points near the edges by about 1 meV.", "Each mass is that of one parabolic band with as many holes and the same conductivity or Seebeck coefficient.", "The values without an axis are for grains of all orientations side by side. In so low a symmetry the axes are the conductivity's principal ones, which are found anew at each doping and temperature.", "While one sign of carrier conducts, the coefficient depends on how the relaxation time changes with energy, and not on its length. The second set of values has scattering in proportion to the density of states, which in doped crystals missed measurements by more, nearly always falling short, and sometimes had the wrong sign.", "The highest power factor is sought among the dopings of 10¹⁷ to 10²¹ per cm³ that give the coefficient the carriers' own sign, and leave the Fermi level within 0.5 eV of the gap.", "Doping only moves the Fermi level in the static crystal's bands, which is crude at 10²¹ per cm³. Phonon drag and polarons are left out, and whether the crystal can be so doped or so heated isn't calculated.", "The remaining notes are on the crystal's structure and ground state.", "The gap in r²SCAN+rVV10 is typically 20 to 30% too narrow, by our tests."], "caution": "Some of these results are doubtful; see the notes after them.", "structure": {"cell": {"a": 15.952, "b": 4.063, "c": 6.801, "beta": 114.14}, "sites": [["In", "2a", 0, 0, 0], ["In", "2a", 0.4903, 0, 0.4518], ["Sb", "2a", 0.1882, 0, 0.2714], ["Sb", "2a", 0.6816, 0, 0.5589], ["Se", "2a", 0.4206, 0, 0.7426], ["Se", "2a", 0.8943, 0, 0.2162]], "relaxed_in": "r²SCAN+rVV10", "starting_structure": "a calculated one from the Alexandria database"}, "values": {"net_doping_per_cm3": [1e+18, 1e+19, 1e+20, 1e+21], "seebeck_coefficient_microvolt_per_K": {"300 K": [498, 304, 139, 36], "600 K": [605, 408, 220, 74], "900 K": [658, 466, 273, 108]}, "seebeck_coefficient_with_scattering_by_density_of_states_microvolt_per_K": {"300 K": [416, 224, 75, 13], "600 K": [523, 327, 146, 32], "900 K": [547, 390, 200, 56]}, "seebeck_coefficient_by_axis_microvolt_per_K": {"best conducting": {"300 K": [490, 296, 130, 29], "600 K": [586, 389, 200, 57], "900 K": [635, 442, 248, 84]}, "second": {"300 K": [504, 311, 147, 31], "600 K": [618, 421, 232, 69], "900 K": [667, 474, 280, 102]}, "third": {"300 K": [524, 330, 162, 61], "600 K": [646, 449, 261, 112], "900 K": [703, 518, 324, 154]}}, "conductivity_over_relaxation_time_1e18_per_ohm_m_s": {"300 K": [0.042, 0.42, 3.9, 24], "600 K": [0.035, 0.35, 3.3, 23], "900 K": [0.029, 0.29, 2.8, 21]}, "conductivity_over_relaxation_time_by_axis_1e18_per_ohm_m_s": {"best conducting": {"300 K": [0.076, 0.75, 6.7, 30], "600 K": [0.057, 0.56, 5.2, 27], "900 K": [0.043, 0.42, 4.0, 25]}, "second": {"300 K": [0.037, 0.37, 3.5, 26], "600 K": [0.033, 0.33, 3.2, 24], "900 K": [0.029, 0.29, 2.8, 22]}, "third": {"300 K": [0.014, 0.14, 1.5, 16], "600 K": [0.015, 0.15, 1.5, 16], "900 K": [0.016, 0.16, 1.6, 16]}}, "undoped_seebeck_coefficient_microvolt_per_K": {"600 K": -421, "900 K": -317}, "undoped_seebeck_coefficient_with_scattering_by_density_of_states_microvolt_per_K": {"600 K": -930, "900 K": -627}, "undoped_seebeck_coefficient_by_axis_microvolt_per_K": {"best conducting": {"600 K": -274, "900 K": -232}, "second": {"600 K": -319, "900 K": -528}, "third": {"600 K": -760, "900 K": -215}}, "undoped_conductivity_over_relaxation_time_1e18_per_ohm_m_s": {"600 K": 4.5e-05, "900 K": 0.0039}, "undoped_conductivity_over_relaxation_time_by_axis_1e18_per_ohm_m_s": {"best conducting": {"600 K": 6e-05, "900 K": 0.0048}, "second": {"600 K": 3.7e-05, "900 K": 0.0035}, "third": {"600 K": 3.7e-05, "900 K": 0.0033}}, "undoped_carriers_of_each_sign_per_cm3": {"600 K": 370000000000000.0, "900 K": 3.7e+16}, "fermi_level_below_the_valence_band_top_eV": {"300 K": [-0.08, -0.02, 0.07, 0.24], "600 K": [-0.23, -0.11, 0.02, 0.23], "900 K": [-0.41, -0.23, -0.04, 0.21]}, "conductivity_mass_in_electron_masses": {"300 K": [0.67, 0.67, 0.72, 1.2], "600 K": [0.8, 0.81, 0.85, 1.2], "900 K": [0.97, 0.98, 1.0, 1.3]}, "seebeck_mass_in_electron_masses": {"300 K": [1.0, 1.1, 1.2, 1.2], "600 K": [1.2, 1.2, 1.2, 1.3], "900 K": [1.3, 1.3, 1.3, 1.3]}, "highest_power_factor_over_relaxation_time_1e10_W_per_m_K2_s": {"300 K": 7.6, "600 K": 18, "900 K": 28}, "doping_at_that_power_factor_per_cm3": {"300 K": 1e+20, "600 K": 2e+20, "900 K": 4e+20}, "seebeck_coefficient_at_that_power_factor_microvolt_per_K": {"300 K": 126, "600 K": 156, "900 K": 162}, "gap_of_these_bands_eV": 1.18}, "ground_state": {"method": "r²SCAN+rVV10", "program": "dft", "energy_above_hull_meV_per_atom": 29, "magnetic_order": "none"}, "notes_on_the_results": {"notes": ["The bands have a gap of 1.18 eV, against a gap of 1.23 eV without spin–orbit coupling.", "Within 0.3 eV of their top, the valence bands have maxima at a point near k = (0.42, 0, −0.42) (2 valleys, in one spin–orbit branch) and at a point near k = (0.42, 0, −0.4) (2 valleys, in one spin–orbit branch, 0.05 eV lower). Here k is in the reciprocal axes of the conventional cell. Valleys with a barrier of under 15 meV between them count as one. Where the coupling parts the spins, a valley that is named for a point may lie beside it.", "At 900 K and light doping, the undoped crystal's own electrons and holes shrink the second set's values, which then hang on the gap.", "The undoped values hang on the gap, and the coefficient above all on the assumption that electrons and holes have the same relaxation time. At 600 and 900 K they hold only for a perfect crystal, since a real one's defects can outnumber so few carriers. At 600 K the coefficient can be tens of μV/K off, since the sums count no state over 18 kT from the Fermi level. At 300 K the gap is too wide for the sums to give them."]}, "run_times": {"this_property": ["r²SCAN single point, 2 runs (6 atoms): 10 s (48 k-points) and 21 s (192 k-points) on 4 vCPUs (AMD EPYC).", "r²SCAN single point with band energies, 3 runs (6 atoms, 48 k-points): from 8 s (bands at 17 k-points) to 13 s (bands at 91 k-points) on 4 vCPUs (AMD EPYC), summing to 30 s.", "r²SCAN+SOC single point with band energies, 3 runs (6 atoms, 48 k-points): from 19 s (bands at 60 k-points) to 42 s (bands at 214 k-points) on 16 vCPUs (AMD EPYC), summing to 97 s.", "r²SCAN+SOC single point with band energies (6 atoms, 48 k-points, bands at 5 k-points): 23 s on 4 vCPUs (AMD EPYC).", "BoltzTraP2, band interpolation and Boltzmann transport (6 atoms, 12 bands, 443 irreducible k-points): 19 s on 4 vCPUs (AMD EPYC).", "BoltzTraP2, band interpolation and search for valleys (6 atoms, 12 bands, 443 irreducible k-points): 13 s on 4 vCPUs (AMD EPYC).", "Together these used 34 vCPU-minutes."]}}